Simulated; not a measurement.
{"formula": "Pu2O2Cl", "space_group": "P-3m1", "property": "magnetic ground state among collinear orders", "method": {"name": "r²SCAN", "program": "dft", "known_error": "On compounds of Ce, Yb and the actinides in our tests, it told rightly whether a magnet has a net moment or is an antiferromagnet in 29 of 41, and gave moments to 30 of 43 that have no magnetic order."}, "notes": ["The moments are spins alone, and a site's is that within a sphere whose radius is about 0.4 of its atom's shortest bond.", "The values with spin–orbit coupling rest on a further run, with no atom moved and the spins started along c. All the others leave it out. A small change in an actinide's spin doesn't show that the coupling matters little.", "A partly filled 5f shell has several states in r²SCAN, and a calculation can end in one that is up to 0.1 eV per atom above the lowest, with another gap and another ranking of the magnetic orders. In our tests, r²SCAN's volumes for metals with moments on plutonium ran from 6% too small to 10% too large.", "The moments on plutonium are the spins alone, without the orbital moment, which opposes the spin and is usually as large or larger. The real moments on plutonium, and their order, may be quite different, and in many such metals they vanish. With five 5f electrons plutonium's real moment is about 1 μB at most, and with six it is zero, so a larger spin here doesn't mean a larger real moment.", "DFT can miss strong correlation in the 5f bands of plutonium, so the real states at the Fermi level may be quite different.", "Without a U, r²SCAN can turn an insulating oxide or halide with moments into a metal.", "r²SCAN can give a metal moments that are too large, or that the real one lacks, and can choose the wrong order."], "caution": "Some of these results are doubtful; see the notes after them.", "structure": {"cell": {"a": 3.953, "c": 7.052}, "sites": [["Pu", "2d", "1/3", "2/3", 0.3051], ["O", "2d", "1/3", "2/3", 0.6377], ["Cl", "1a", 0, 0, 0]], "relaxed_in": "r²SCAN", "starting_structure": "a calculated one from the Open Quantum Materials Database"}, "values": {"magnetic_order": "antiferromagnetic", "kind_of_order_is_decided_in_this_method": true, "net_moment_μB_per_formula_unit": 0.0, "site_moments_μB": {"Pu": [4.53, -4.53], "O": [0.04, -0.04]}, "with_spin_orbit": {"sizes_of_spin_moments_μB": {"Pu": 4.37}}, "without_it_on_the_same_k_points": {"sizes_of_spin_moments_μB": {"Pu": 4.53}}, "list_of_orders": [{"order": "the ground state's order (spins opposed in none of the Pu–Pu pairs at 3.57 Å, all at 4.90 Å and all at 6.30 Å)", "energy_meV_per_magnetic_atom": -6.7}, {"order": "parallel spins", "energy_meV_per_magnetic_atom": 0}, {"order": "spins opposed in all of the Pu–Pu pairs at 3.57 Å, none at 4.90 Å and none at 6.30 Å", "energy_meV_per_magnetic_atom": 40}, {"order": "spins opposed in 1/6 of the Pu–Pu pairs at 3.57 Å, 1/3 at 4.90 Å and 1/3 at 6.30 Å", "energy_meV_per_magnetic_atom": 41}]}, "ground_state": {"method": "r²SCAN", "program": "dft", "energy_above_hull_meV_per_atom": 0}, "notes_on_the_results": {"notes": ["By their coarse meshes of k-points, the list's energies can be several meV off.", "Spins are parallel out to 3.95 Å, and opposed in all of the Pu–Pu pairs at 4.87 Å and in none at 5.33 Å. The spins form (001) layers 2.8 to 4.3 Å apart, two up and two down. The pairs that Cl bridges at over 140° are Pu–Cl–Pu at 6.27 Å (180°), all opposed.", "This is the lowest state found from nine collinear starts. The list's distances and energies, per Pu, are from rougher runs with fewer k-points, on the structure relaxed from parallel spins. With the two compared states relaxed and with the full k-points, this state lies 7.4 meV per Pu below parallel spins. The list leaves out further states, from +51 up.", "Spin–orbit coupling takes the ground state's density of states at the Fermi level from 0.55 to 0.90 per eV per atom. So large a change may come from a sharp peak, and is then unreliable."]}}